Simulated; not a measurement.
{"material": "amorphous Si₅₈La₂₅Al₁₇ oxynitride with 45% N", "family": "silicate glasses and oxynitrides", "design": {"base": "Si", "second": "La", "second_percent": 25, "third": "Al", "third_percent": 17, "fourth": null, "fourth_percent": 0, "nitrogen": 45}, "nominal_atomic_percent": {"Al": 6.91, "La": 10.16, "N": 26.72, "O": 32.65, "Si": 23.57}, "method": "One cell of this glass, which learned potentials quenched from the melt and DFT then relaxed. One cell's values scatter about the glass's. Springs kept the hot anions from pairing. So fast a quench leaves more disorder than a real glass has, and the composition may really crystallise or unmix. VASP then calculated the cells in r²SCAN+rVV10 at one k-point, without spin. A learned potential proposes how the ions follow a strain or a field, and directions in which it slides are pinned. That can leave one cell's modulus a fifth too high. The moduli are Voigt's averages, an upper bound. Neighbours are counted within 1.32 times the cation's usual distance to its three nearest anions, and their means are over the cations. The mean bond length averages each kind of bond's median. The formation energy is from the elements' crystals and molecules, with no correction. The electrons' responses are plain r²SCAN's. The spectrum is of independent electrons on a finer mesh, with the empty bands raised by HSE06's shift. Tauc's line is fitted where α is 30,000 to 200,000 per cm, and no gap is given where it ends well below the cells' lowest transitions. The index is at 633 nm, from ε∞ in a finite field, with that spectrum's dispersion.", "check_against_measurements": {"summary": "Against measurements on dense films and bulk glasses of oxides and oxynitrides, this method's mean error, and its root-mean-square error in a change, were: density 1% low and 5% (45 cases); Young's modulus 18% low and 21% (29 cases); index 1% high and 3% (34 cases); dielectric constant κ 3% low and 37% (76 cases); Tauc gap 13% low and 23% (31 cases, and 1 with no value). Over amorphous materials of all sorts, they were 1% high and 2% for 50 bond lengths, and 1% high and 13% for 53 coordination numbers. No formation energy or thermal conductivity was compared.", "properties": {"density": {"bar": "met", "least_change_taken_as_resolved": "12%"}, "Young's modulus": {"bar": "missed, with an error in a change of 21% (23% among films), against a bar of 11% and 64% for predicting no change", "least_change_taken_as_resolved": "26%"}, "refractive index": {"bar": "missed, with an error in a change of 4.1% among films, against a bar of 3.5% and 19% for predicting no change", "least_change_taken_as_resolved": "7%"}, "dielectric constant κ": {"bar": "missed, with an error in a change of 37% (45% among films), against a bar of 15% and 90% for predicting no change", "least_change_taken_as_resolved": "57%"}, "Tauc gap": {"bar": "missed, with an error in a change of 23%, against a bar of 9% and 39% for predicting no change", "least_change_taken_as_resolved": "26%"}, "mean bond length": {"bar": "missed, with an error in a change of 2.7% among films, against a bar of 2% and 22% for predicting no change", "least_change_taken_as_resolved": "4%"}, "mean coordination number": {"bar": "missed, with an error in a change of 13% (15% among films), against a bar of 10% and 69% for predicting no change", "least_change_taken_as_resolved": "17%"}}}, "atoms_in_the_cell": {"Al": 7, "La": 10, "N": 27, "O": 33, "Si": 24}, "density_g_per_cm3": 3.958, "youngs_modulus_gpa": 120.812, "mean_coordination": 4.732, "mean_bond_length_angstrom": 2.03, "formation_energy_ev_per_atom": -2.321, "bulk_modulus_gpa": 100.434, "shear_modulus_gpa": 46.483, "failures": [], "structure_from_the_learned_potential": {"cubic_cell_side_angstrom": 10.98, "positions_angstrom": {"Al": [[9.669, 10.387, 0.632], [1.03, 1.336, 10.668], [0.398, 1.064, 2.249], [7.857, 5.63, 4.781], [3.855, 0.114, 0.046], [5.682, 9.106, 6.975], [1.421, 2.084, 5.077]], "La": [[6.305, 5.17, 1.649], [3.803, 1.307, 7.258], [3.379, 2.176, 2.64], [7.55, 2.078, 2.761], [7.796, 2.561, 6.972], [2.63, 8.654, 8.185], [10.171, 4.857, 1.983], [2.903, 6.415, 0.382], [10.935, 4.681, 9.277], [8.959, 8.697, 7.564]], "N": [[6.849, 9.277, 5.451], [10.642, 9.609, 4.475], [3.192, 2.528, 5.144], [7.292, 2.162, 0.433], [9.704, 0.406, 2.27], [9.584, 6.991, 9.448], [10.875, 9.001, 0.173], [10.854, 6.841, 3.254], [7.912, 7.216, 0.884], [7.819, 10.211, 0.523], [4.091, 0.183, 1.822], [4.277, 5.145, 5.13], [4.462, 7.761, 6.316], [6.624, 6.94, 3.674], [1.161, 0.688, 6.253], [1.394, 0.786, 3.712], [8.448, 4.789, 10.931], [5.381, 3.183, 6.69], [2.476, 7.086, 4.559], [8.536, 8.951, 3.107], [4.283, 6.343, 2.502], [4.386, 8.946, 3.788], [6.853, 3.603, 8.875], [8.867, 7.33, 5.152], [5.844, 8.842, 1.84], [9.683, 0.658, 7.646], [4.866, 5.577, 7.992]], "O": [[1.288, 7.206, 9.526], [10.801, 3.726, 7.28], [0.429, 5.597, 5.588], [6.973, 9.015, 8.104], [6.332, 0.858, 6.123], [4.31, 7.717, 9.537], [2.273, 8.377, 1.379], [0.487, 9.699, 7.969], [9.225, 2.758, 9.423], [8.916, 4.408, 5.642], [6.681, 5.857, 6.096], [1.213, 0.05, 1.011], [5.111, 5.641, 10.709], [8.393, 0.414, 4.553], [2.32, 9.519, 5.449], [0.192, 6.131, 0.449], [4.357, 10.174, 7.456], [1.15, 1.249, 8.872], [10.193, 0.657, 10.459], [1.97, 5.036, 3.365], [0.077, 3.171, 4.671], [0.562, 2.466, 1.142], [5.481, 3.078, 3.783], [2.872, 1.678, 10.76], [5.406, 0.291, 10.298], [2.096, 4.206, 10.19], [6.11, 0.125, 3.525], [4.213, 3.103, 9.091], [2.632, 9.964, 10.319], [7.726, 0.669, 9.265], [8.094, 4.513, 3.192], [6.988, 6.671, 9.307], [4.075, 3.652, 0.909]], "Si": [[7.476, 8.759, 1.373], [3.402, 5.818, 3.843], [5.092, 6.12, 6.345], [6.847, 10.865, 5.001], [1.127, 10.55, 4.916], [7.536, 8.144, 4.417], [5.002, 10.114, 2.683], [5.37, 6.512, 9.361], [3.37, 3.257, 10.493], [7.818, 3.365, 10.224], [1.076, 6.232, 4.232], [8.219, 6.467, 10.378], [4.62, 3.462, 5.194], [0.366, 0.331, 7.705], [6.943, 0.534, 10.703], [10.531, 4.232, 5.793], [10.894, 7.46, 10.427], [3.424, 8.384, 5.038], [9.284, 1.112, 9.177], [9.95, 8.016, 3.995], [5.249, 7.672, 2.974], [9.377, 10.431, 3.594], [1.525, 9.473, 0.523], [5.364, 3.953, 8.202]]}}, "structure_relaxed_by_dft": {"cubic_cell_side_angstrom": 10.983, "positions_angstrom": {"Al": [[9.684, 10.39, 0.627], [1.028, 1.333, 10.648], [0.391, 1.079, 2.232], [7.874, 5.63, 4.815], [3.861, 0.108, 0.032], [5.679, 9.124, 6.973], [1.417, 2.107, 5.064]], "La": [[6.332, 5.201, 1.668], [3.739, 1.32, 7.274], [3.384, 2.17, 2.651], [7.516, 2.086, 2.761], [7.788, 2.531, 6.978], [2.64, 8.635, 8.193], [10.205, 4.822, 1.984], [2.889, 6.395, 0.423], [10.927, 4.656, 9.286], [8.958, 8.712, 7.585]], "N": [[6.863, 9.285, 5.456], [10.648, 9.626, 4.464], [3.192, 2.53, 5.128], [7.301, 2.145, 0.424], [9.698, 0.415, 2.255], [9.599, 6.962, 9.458], [10.878, 9.001, 0.166], [10.863, 6.852, 3.238], [7.928, 7.205, 0.897], [7.833, 10.198, 0.508], [4.109, 0.187, 1.809], [4.269, 5.155, 5.156], [4.467, 7.772, 6.315], [6.629, 6.935, 3.691], [1.162, 0.709, 6.237], [1.389, 0.804, 3.699], [8.453, 4.771, 10.952], [5.352, 3.173, 6.711], [2.475, 7.096, 4.567], [8.544, 8.961, 3.102], [4.289, 6.345, 2.517], [4.379, 8.951, 3.788], [6.852, 3.592, 8.873], [8.876, 7.327, 5.142], [5.861, 8.838, 1.858], [9.684, 0.647, 7.632], [4.862, 5.587, 8.011]], "O": [[1.308, 7.222, 9.549], [10.896, 3.704, 7.27], [0.42, 5.627, 5.59], [6.964, 8.996, 8.109], [6.335, 0.868, 6.113], [4.313, 7.732, 9.572], [2.29, 8.398, 1.361], [0.498, 9.688, 7.924], [9.221, 2.755, 9.398], [8.931, 4.413, 5.709], [6.681, 5.847, 6.112], [1.198, 0.057, 0.999], [5.093, 5.628, 10.725], [8.392, 0.428, 4.546], [2.313, 9.536, 5.446], [0.207, 6.13, 0.463], [4.35, 10.198, 7.439], [1.165, 1.231, 8.857], [10.201, 0.658, 10.446], [1.976, 5.048, 3.354], [0.077, 3.207, 4.641], [0.551, 2.482, 1.121], [5.488, 3.1, 3.794], [2.87, 1.671, 10.752], [5.412, 0.28, 10.29], [2.068, 4.198, 10.188], [6.101, 0.121, 3.529], [4.211, 3.114, 9.119], [2.621, 9.985, 10.299], [7.732, 0.661, 9.259], [8.135, 4.505, 3.23], [6.984, 6.655, 9.342], [4.012, 3.676, 0.934]], "Si": [[7.486, 8.751, 1.37], [3.409, 5.827, 3.861], [5.091, 6.127, 6.364], [6.854, 10.869, 4.996], [1.129, 10.57, 4.905], [7.544, 8.149, 4.418], [4.998, 10.106, 2.677], [5.362, 6.514, 9.386], [3.348, 3.253, 10.504], [7.813, 3.354, 10.224], [1.077, 6.251, 4.225], [8.231, 6.453, 10.39], [4.613, 3.47, 5.21], [0.367, 0.325, 7.678], [6.951, 0.518, 10.702], [10.553, 4.242, 5.804], [10.902, 7.452, 10.437], [3.42, 8.397, 5.046], [9.29, 1.103, 9.163], [9.96, 8.024, 3.988], [5.257, 7.673, 2.994], [9.383, 10.449, 3.585], [1.524, 9.486, 0.504], [5.359, 3.954, 8.214]]}}, "run_times": ["melt and quench on the learned potential PET-MAD-S 1.6 (with VASP's single points, to correct its pressure), 6 runs (96 to 103 atoms): 3,045 to 7,411 s each on 4 vCPUs (AMD EPYC, Intel Xeon).", "r²SCAN+rVV10 relaxation in VASP, 6 runs (96 to 103 atoms): 266 to 1,409 s each on 16 vCPUs (AMD EPYC, Intel Xeon).", "r²SCAN response to a field in VASP, 4 runs (101 to 103 atoms): 1,020 to 2,012 s each on 16 vCPUs (AMD EPYC, Intel Xeon).", "r²SCAN+rVV10 force constants in VASP, 4 runs (101 to 103 atoms): 706 to 1,376 s each on 16 vCPUs (AMD EPYC).", "r²SCAN+rVV10 elastic constants in VASP, 6 runs (96 to 103 atoms): 796 to 1,820 s each on 16 vCPUs (AMD EPYC, Intel Xeon).", "HSE06 levels in VASP, 4 runs (101 to 103 atoms): 206 to 252 s each on 16 vCPUs (AMD EPYC, Intel Xeon).", "r²SCAN optical spectrum in VASP, 4 runs (101 to 103 atoms): 872 to 1,047 s each on 16 vCPUs (AMD EPYC)."]}